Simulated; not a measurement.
{"formula": "MnRuSe2", "space_group": "P-4m2", "property": "phonon spectrum", "method": {"name": "harmonic phonons by finite displacements in r²SCAN+rVV10", "program": "The DFT code for the forces and phonopy 4.13 for the dynamical matrices, with our own scripts for the force constants, their interpolation and the sums", "known_error": "In our tests on crystals that r²SCAN makes magnetic metals, the highest optical frequency at Γ, without any longitudinal shift, was typically 4% from the measured one and at worst 19% (12 crystals), but it gave a stable ferromagnet (hcp Co) a large imaginary mode in two programs. Those tests had phonopy's usual interpolation, and not this one, which hasn't been tested against measurement. It's least sure for the softest sound waves, which it can make too stiff or too soft, and so for the displacements, above all in layers, chains or molecules."}, "notes": ["The force constants are from frozen waves at 6 distinct wavevectors, on a superlattice that is at least 7 Å across. One further wave was calculated apart, and the interpolation doesn't use it.", "The electrons are smeared by 0.15 eV, which weakens any anomaly that comes from the Fermi surface.", "The sums over the modes are given whether or not the crystal survives to each temperature, and leave out anharmonicity, thermal expansion, the electrons' part and the spins' part.", "The k-points can move a metal's low modes far: in our tests a denser mesh raised one by half in one metal, and made a large imaginary one real in another.", "An instability that the Fermi surface causes between the calculated wavevectors could be missed, as could a weak one to a uniform strain.", "The Debye temperature is that of a Debye spectrum with the same mean frequency, and can lie far from the usual one, which rests on the sound waves.", "The remaining notes are on the crystal's structure and ground state.", "Without a U, r²SCAN+rVV10 can turn an insulating sulfide or selenide with moments into a metal, as r²SCAN did GaV₄S₈ in our tests, though most such metals had no gap in HSE06 either.", "r²SCAN+rVV10 can give a metal moments that are too large, or that the real one lacks, and can choose the wrong order."], "caution": "Some of these results are doubtful; see the notes after them.", "values": {"has_imaginary_modes": false, "highest_frequency_cm-1": 289, "optical_frequencies_at_gamma_cm-1": [107, 107, 204, 204, 226, 226, 263, 263, 282], "frequencies_at_zone_boundary_cm-1": {"Z": [30, 30, 47, 107, 107, 198, 205, 226, 226, 262, 262, 281], "R": [63, 71, 85, 100, 138, 172, 196, 228, 235, 253, 259, 283], "X": [72, 81, 85, 98, 137, 167, 195, 229, 235, 253, 258, 283], "M": [79, 85, 121, 121, 130, 166, 166, 197, 219, 232, 289, 289], "A": [79, 81, 121, 121, 127, 166, 166, 194, 219, 233, 288, 288]}, "dispersion_cm-1": {"(ζ, 0, 0)": {"ζ = 0": [0, 0, 0, 107, 107, 204, 204, 226, 226, 263, 263, 282], "ζ = 1/8*": [17, 32, 42, 107, 112, 195, 201, 227, 234, 259, 262, 282], "ζ = 1/4*": [36, 58, 74, 105, 122, 182, 195, 230, 244, 250, 258, 282], "ζ = 3/8*": [56, 77, 86, 101, 132, 171, 193, 233, 236, 254, 255, 283], "ζ = 1/2": [72, 81, 85, 98, 137, 167, 195, 229, 235, 253, 258, 283]}, "(ζ, ζ, 0)": {"ζ = 0": [0, 0, 0, 107, 107, 204, 204, 226, 226, 263, 263, 282], "ζ = 1/8": [24, 29, 64, 110, 114, 193, 194, 227, 238, 256, 258, 285], "ζ = 1/4*": [46, 69, 100, 119, 120, 175, 182, 229, 229, 248, 264, 287], "ζ = 3/8*": [70, 80, 119, 123, 125, 167, 174, 204, 223, 236, 282, 289], "ζ = 1/2": [79, 85, 121, 121, 130, 166, 166, 197, 219, 232, 289, 289]}, "(0, 0, ζ)": {"ζ = 0": [0, 0, 0, 107, 107, 204, 204, 226, 226, 263, 263, 282], "ζ = 1/8*": [11, 11, 18, 107, 107, 203, 204, 226, 226, 263, 263, 282], "ζ = 1/4*": [21, 21, 33, 107, 107, 201, 204, 226, 226, 263, 263, 281], "ζ = 3/8*": [28, 28, 44, 107, 107, 199, 205, 226, 226, 263, 263, 281], "ζ = 1/2": [30, 30, 47, 107, 107, 198, 205, 226, 226, 262, 262, 281]}}, "density_of_states": {"bin_width_cm-1": 20, "percent_of_modes": [0, 3, 5, 10, 4, 11, 8, 0, 8, 9, 3, 15, 10, 5, 10]}, "mean_frequency_cm-1": 172, "mean_frequency_by_element_cm-1": {"Mn": 208, "Ru": 168, "Se": 156}, "debye_temperature_of_the_mean_frequency_K": 330, "widest_gap_cm-1": 28, "branch_groups": [{"branches": 5, "range_cm-1": [0, 138], "kinetic_energy_percent": {"Se": 64, "Ru": 26, "Mn": 10}}, {"branches": 7, "range_cm-1": [166, 289], "kinetic_energy_percent": {"Se": 40, "Mn": 36, "Ru": 24}}], "zero_point_energy_meV_per_atom": 32.0, "vibrational_free_energy_meV_per_atom": {"50 K": 31, "100 K": 27, "200 K": 8, "298 K": -22, "600 K": -158, "1000 K": -396}, "vibrational_entropy_J_per_K_mol_atoms": {"50 K": 4.1, "100 K": 11.8, "200 K": 24.9, "298 K": 33.9, "600 K": 50.7, "1000 K": 63.3}, "isochoric_heat_capacity_J_per_K_mol_atoms": {"50 K": 7.2, "100 K": 15.3, "200 K": 21.6, "298 K": 23.3, "600 K": 24.5, "1000 K": 24.8}, "isochoric_specific_heat_at_298_K_J_per_g_K": 0.297, "mean_on_site_force_constant_N_per_m": {"Mn": 156, "Ru": 205, "Se": 139}, "rms_displacement_along_one_axis_at_298_K_Å": {"Mn": 0.098, "Ru": 0.095, "Se": 0.104}, "rms_displacement_along_one_axis_at_0_K_Å": {"Mn": 0.044, "Ru": 0.038, "Se": 0.043}, "rms_displacement_by_axis_at_298_K_Å": {"Mn": {"c": 0.126, "perpendicular to c": 0.08}, "Ru": {"c": 0.12, "perpendicular to c": 0.08}, "Se": {"c": 0.109, "perpendicular to c": 0.101}}}, "structure": {"cell": {"a": 3.812, "c": 5.62}, "sites": [["Mn", "1a", 0, 0, 0], ["Ru", "1b", 0.5, 0.5, 0], ["Se", "2g", 0, 0.5, 0.2738]], "relaxed_in": "r²SCAN+rVV10", "starting_structure": "a calculated one from the Alexandria database"}, "ground_state": {"method": "r²SCAN+rVV10", "program": "dft", "energy_above_hull_meV_per_atom": 312, "magnetic_order": "antiferromagnetic"}, "notes_on_the_results": {"notes": ["For the interpolation, each force constant is shared among its pair's periodic images, with weights that fall as the seventh power of their distance, and the shares are then adjusted to meet Born and Huang's conditions of rotational invariance and zero stress. That leaves the modes at the superlattice's own wavevectors as they were calculated.", "Calculated apart, the lowest mode is 24 cm⁻¹ at q = (1/8, 1/8, 0), where the interpolation gives 23. Wavevectors q are in the reciprocal axes of the conventional cell.", "The zone's boundary is listed only where a wave doubles the cell. The softest mode there has 49% of its kinetic energy on Se, 33% on Ru and 18% on Mn, and moves the atoms mostly perpendicular to c.", "The displacements are rough, since they rest on long waves that slide layers, chains or molecules past one another.", "The forces are those of its calculated antiferromagnetic order at 0 K.", "The dispersion's lines are in the reciprocal axes of the conventional cell, and run from Γ up to the wave that doubles the primitive cell. A point with * is interpolated, which is least sure for the lowest branches, and can make a real mode imaginary, or an imaginary one real. On a superlattice under 10 Å across, a low mode with * can be off by half or more, as one was in our test of HfVGe.", "The remaining notes are on the crystal's structure and ground state.", "The ground state leaves out spin–orbit coupling, which is strong on Ru, and can change or remove the moments, and with them the order and any gap."]}, "run_times": {"this_property": ["r²SCAN+rVV10 single point, 23 runs (spin-polarised): from 13 s (8 atoms, 864 k-points) to 4.1 min (16 atoms, 432 k-points) on 16 vCPUs, summing to 50 min.", "r²SCAN+rVV10 single point, 4 runs (64 atoms, 112 k-points, spin-polarised): 6.5 to 10 min each on 32 vCPUs (Intel Xeon), summing to 33 min.", "phonopy, phonon spectrum and thermal properties from given force constants (4 atoms): 1 s on 4 vCPUs (AMD EPYC).", "phonopy, phonon spectrum and thermal properties from given force constants (4 atoms): 1 s on 1 vCPU (Intel Xeon).", "phonopy, phonon density of states from given force constants (4 atoms): 1 s on 1 vCPU (Intel Xeon).", "phonopy, phonon dispersion from given force constants (4 atoms): 1 s on 1 vCPU (Intel Xeon).", "Together these used 31 vCPU-hours."]}}